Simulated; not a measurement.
{"formula": "RuTeSe", "space_group": "P2_13", "property": "refractive index and optical absorption", "method": {"name": "r²SCAN by independent particles, moved to HSE06's gap, without excitons, local fields, phonons or spin–orbit coupling", "program": "dft", "known_error": "In our tests on 54 crystals with direct gaps over 1.2 eV, it missed the refractive index measured below the gap by 3% on average, while Abbe numbers were about a quarter too high, and absorption near the edge was often only half the measured."}, "notes": ["If p, d or f levels of Te form a band edge, spin–orbit coupling mixes them, which can brighten a weak or forbidden transition, though not one that parity forbids.", "The onsets share the error of HSE06's gap. In our tests on 13 compounds of Ru, Rh or Os without moments, to which it gave under 2.3 eV, HSE06's gap was always wider than the measured one, by 0.35 eV on average."], "caution": "Some of these results are doubtful; see the notes after them.", "values": {"refractive_index_at_long_wavelengths": 3.84, "electronic_permittivity": 14.8, "refractive_index_at_589_nm": 4.75, "abbe_number": null, "onset_of_direct_absorption_at_1_per_μm_eV": 1.78, "onset_above_band_gap_eV": 0.58, "onset_of_direct_absorption_at_10_per_μm_eV": 2.31, "direct_absorption_at_589_nm_per_μm": 3.3, "efficiency_of_an_ideal_solar_cell_0.5_μm_thick_by_direct_absorption_percent": 20.2}, "structure": {"cell": {"a": 6.215}, "sites": [["Ru", "4a", 0.0057, 0.0057, 0.0057], ["Te", "4a", 0.376, 0.376, 0.376], ["Se", "4a", 0.6217, 0.6217, 0.6217]], "relaxed_in": "r²SCAN", "starting_structure": "a calculated one from the Materials Project"}, "ground_state": {"method": "r²SCAN", "program": "dft", "energy_above_hull_meV_per_atom": 16, "magnetic_order": "none"}, "notes_on_the_results": {"notes": ["Every transition is moved up by 0.55 eV, which makes the least direct gap 1.36 eV, as in HSE06. The band gap in HSE06 is 1.20 eV, and without phonons nothing is absorbed between the two.", "The transition across r²SCAN's least direct gap, at Γ, is weak: its Kane energy 2|p|²/m is 0.25 eV, as a mean over polarisations. That is summed over the 3 transitions within about 0.03 eV of the lowest. The first transition at that point whose mean Kane energy is 1 eV or more lies 0.97 eV higher.", "Direct absorption that is under 1 per μm, but can still matter in a thick piece, begins at the least direct gap of 1.36 eV.", "Up to 8 eV, the mean ε₂, smoothed, has peaks of 24 at 3.4 eV and 23 at 4.1 eV.", "Light of 589 nm lies above the direct gap, so the index there is the real part of a complex one, which we haven't tested and which can change fast with the wavelength. The index rises by 0.8946 from 656 to 486 nm, for an Abbe number of 4.2, which doesn't count, since the crystal absorbs at or near those wavelengths.", "Sunlight (AM1.5G) offers 40.2 mA/cm² above the band gap of 1.20 eV, of which a film 500 nm thick on a mirror, with no reflection at its front, absorbs 24.6 by direct transitions. With only the radiative loss of a perfect absorber with that gap, a film's efficiency would be 20.2%.", "Spin–orbit coupling, which is left out, narrows the least direct gap by 0.05 eV, and may move the onsets by as much.", "The remaining notes are on the crystal's structure and ground state.", "Without spin–orbit coupling, a narrow gap in r²SCAN of a compound of Sb, Te, Hg or Tl can be too wide as well as too narrow."]}, "run_times": {"this_property": ["HSE06 single point with band energies (12 atoms, 54 k-points, bands at 4 k-points): 43 s on 16 vCPUs (AMD EPYC).", "r²SCAN single point with independent-particle optics, 2 runs (12 atoms, 128 k-points): 18 s (1 k-point for the optics, 38 empty bands) and 6.7 min (67 empty bands) on 4 vCPUs (AMD EPYC).", "Together these used 40 vCPU-minutes."]}}